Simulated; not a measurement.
{"formula": "KDy2Cl7", "space_group": "P2_1/c", "property": "relaxed structure and formation energy", "method": {"name": "r²SCAN+rVV10", "program": "our DFT code"}, "notes": ["The hull is built from a list of measured and predicted phases of these elements, in the same method. Most of those were relaxed by a learned potential and then loosely by DFT, which in a few left the potential's cell as it was.", "A label such as Dy1 counts that element's sites, in the structure's order.", "The formation energy is relative to bcc K, hcp Dy (taken without spin, though weak 5d moments would lower that metal by about 20 meV per atom in r²SCAN with 4f frozen) and Cl₂ molecules.", "Our list of phases has no other structure of this formula, so none was compared.", "Dy is calculated as trivalent, with its 4f electrons held in the core, so their moment and levels are left out. Its PAW file is pslibrary's, regenerated with an added f projector that was set by agreement with VASP.", "Holding 4f in the core leaves false steps in formation energy from one lanthanide to the next. The energy above the hull mostly cancels these steps. A frozen 4f shell overstates the lanthanides' contraction. In our r²SCAN tests against measured cells, insulators' volumes were typically 2% too large with Pr or Nd and 1 to 2% too small with Dy to Tm, against 0.5% too large with Y, La or Lu.", "The gap in r²SCAN+rVV10 is usually too narrow, but the 4f levels that are left out, above all Pr's and Tb's, can really lie inside a wide gap, and make the real one narrower still."], "caution": "Some of these results are doubtful; see the notes after them.", "values": {"formation_energy_eV_per_atom": -2.662, "energy_above_hull_meV_per_atom": 0, "band_gap_eV": 4.95, "gap_is_direct": true, "least_direct_gap_eV": 4.95, "density_g_per_cm3": 3.82, "volume_Å3_per_atom": 26.61, "magnetic_order_without_4f_moments": "none", "dimensions_of_bonding": 3, "is_polar": false, "nearest_neighbours_Å": {"Dy–Cl": 2.66, "K–Cl": 3.12}, "neighbours": {"K": "10 Cl at 3.12 to 3.75 Å [2 more Cl at 4.27 to 4.37 Å]", "Dy1 and Dy2": "7 Cl at 2.66 to 2.77 Å", "Cl1 and Cl6": "2 Dy at 2.67 to 2.69 Å (91 to 104° apart) and 1 K at 3.34 to 3.69 Å", "Cl2 and Cl3": "2 Dy at 2.66 to 2.71 Å (103° apart) and 1 K at 3.12 to 3.16 Å", "Cl4, Cl5 and Cl7": "2 Dy at 2.70 to 2.77 Å (88 to 103° apart) and 2 K (1 at 3.20 to 3.26 and 1 at 3.66 to 3.75 Å)"}, "shortest_distances_of_other_pairs_Å": {"Dy–Dy": 3.82}, "lowest_mixture_of_other_formulas": [{"formula": "DyCl3", "space_group": "Cmcm", "share_of_atoms": 0.6, "formation_energy_eV_per_atom": -2.717, "structure_is_from": "the Materials Project"}, {"formula": "K2DyCl5", "space_group": "Pnma", "share_of_atoms": 0.4, "formation_energy_eV_per_atom": -2.576, "structure_is_from": "the Materials Project"}], "energy_above_that_mixture_meV_per_atom": -1}, "measured": ["Measured at an unlisted temperature: a = 6.881 Å, b = 12.621 Å, c = 12.739 Å and β = 90.64° (Meyer, Zeitschrift für anorganische und allgemeine Chemie 491, 217, 1982; COD 1535260). The relaxed volume is 3.8% smaller. In the measured cell, the relaxed fractional coordinates put the farthest atom 0.62 Å from its measured place.", "Measured: volume 27.66 Å³/atom (diffraction)."], "structure": {"cell": {"a": 6.82, "b": 12.525, "c": 12.459, "beta": 90.4}, "sites": [["K", "4e", 0.3018, 0.2089, 0.4591], ["Dy", "4e", 0.2097, 0.6614, 0.7532], ["Dy", "4e", 0.2872, 0.5363, 0.2626], ["Cl", "4e", 0.0153, 0.6713, 0.3349], ["Cl", "4e", 0.0627, 0.067, 0.6217], ["Cl", "4e", 0.0605, 0.0918, 0.8852], ["Cl", "4e", 0.2357, 0.6844, 0.0994], ["Cl", "4e", 0.4222, 0.5223, 0.8716], ["Cl", "4e", 0.4556, 0.5707, 0.6132], ["Cl", "4e", 0.5072, 0.7085, 0.3197]], "relaxed_in": "r²SCAN+rVV10", "before_relaxation": {"source": "a measured one from the Crystallography Open Database", "space_group": "P2_1/c", "cell": {"a": 6.881, "b": 12.621, "c": 12.739, "beta": 90.64}, "sites": [["K", "4e", 0.212, 0.203, 0.462], ["Dy", "4e", 0.222, 0.6611, 0.7522], ["Dy", "4e", 0.2748, 0.5366, 0.2631], ["Cl", "4e", 0.012, 0.6747, 0.329], ["Cl", "4e", 0.043, 0.0599, 0.626], ["Cl", "4e", 0.048, 0.0882, 0.884], ["Cl", "4e", 0.238, 0.6836, 0.1018], ["Cl", "4e", 0.442, 0.5273, 0.8704], ["Cl", "4e", 0.469, 0.5745, 0.616], ["Cl", "4e", 0.499, 0.703, 0.324]]}}, "notes_on_the_results": {"notes": ["DFT reaches this structure both by itself and after a learned potential has taken the relaxation's first steps. No distortion of lower symmetry was looked for, except any that an order of spins or orbitals brings, so the crystal may be unstable against one.", "The crystal's relaxation moved far from the starting structure.", "Through its 7 Cl, each Dy shares a face with 1 Dy, and edges with 2 Dy. That count leaves out K.", "The relaxed crystal is itself among the listed phases, one from the Materials Project, and the Materials Project or the COD lists a sample in its space group.", "No moments survive from a start with parallel spins.", "The band gap is direct, at Γ."], "on_the_method": {"known_error": "On compounds with a large volume per atom in our tests, it missed measured formation enthalpies by 0.06 eV per atom and volumes by 1.7% on average. Its competing phases and elements may have used any of our builds. Put on one zero, their energies agreed within 0.13 meV per atom in nine of ten, but about one magnetic run in fifty ended in another state."}}, "run_times": {"relaxation_and_ground_state": ["The learned potential PET-OMat, first guess at the structure, which DFT may not use (40 atoms): 9 s on 4 vCPUs (Intel Xeon).", "Our DFT code, r²SCAN+rVV10 single point, 3 runs (40 atoms): from 22 s to 26 s (both of those: 8 k-points, spin-polarised) on 16 vCPUs (AMD EPYC), summing to 72 s.", "Our DFT code, r²SCAN+rVV10 relaxation, 3 runs (40 atoms): from 24 s (8 k-points, 2 steps) to 37 s (8 k-points, 7 steps) on 16 vCPUs, summing to 87 s.", "Our DFT code, r²SCAN+rVV10 single point with band energies, 2 runs (40 atoms, 8 k-points): 18 s (bands at 5 k-points) and 56 s (bands at 56 k-points) on 16 vCPUs (AMD EPYC).", "Together these used 63 vCPU-minutes."]}}